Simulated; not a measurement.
{"formula": "BaTeO3", "space_group": "P2_1/c", "property": "band gap", "method": {"name": "HSE06, without phonons or spin–orbit coupling, but for the values that name the coupling", "program": "dft", "known_error": "In our tests on crystals other than halides to which it gave 4 to 6 eV, HSE06 missed 14 measured band gaps by 0.4 eV on average, nearly always too narrow, and 28 edges of absorption by as much, either way."}, "notes": ["The change that spin–orbit coupling makes to the gap is from HSE06 made self-consistent with it.", "Coordinates of k are in the reciprocal axes of the conventional cell."], "structure": {"cell": {"a": 7.158, "b": 7.575, "c": 9.009, "beta": 126.49}, "sites": [["Ba", "4e", 0.1416, 0.1344, 0.3697], ["Te", "4e", 0.367, 0.6689, 0.6061], ["O", "4e", 0.1021, 0.6863, 0.9868], ["O", "4e", 0.228, 0.0228, 0.9471], ["O", "4e", 0.3859, 0.5958, 0.8125]], "relaxed_in": "r²SCAN", "starting_structure": "a calculated one from the Alexandria database"}, "values": {"band_gap_eV": 5.17, "gap_type": "direct", "valence_top_at": "Γ", "conduction_bottom_at": "Γ", "least_direct_gap_eV": 5.17, "band_gap_with_spin_orbit_eV": 5.14, "gap_type_with_spin_orbit": "indirect, but nearly direct", "least_direct_gap_with_spin_orbit_eV": 5.15}, "measured": ["Measured: band gap 4.2 eV (powder, diffuse reflectance).", "Measured: smallest direct gap 4.3 eV (powder, diffuse reflectance)."], "ground_state": {"method": "r²SCAN", "program": "dft", "energy_above_hull_meV_per_atom": 7, "band_gap_eV": 4.29, "band_gap_with_spin_orbit_eV": 4.26, "magnetic_order": "none"}, "notes_on_the_results": {"notes": ["The valence bands are as high at the zone-boundary point k = (0.5, 0.5, −0.5), to within 0.01 eV.", "The remaining notes are on the crystal's structure and ground state.", "The crystal lies 7 meV per atom above another structure of this formula, a measured one (COD 1524714) in space group P2_1/m."]}, "run_times": {"this_property": ["HSE06 single point with band energies, 2 runs (20 atoms): 15 s (12 k-points, bands at 1 k-point) and 19 s (18 k-points, bands at 7 k-points) on 16 vCPUs (AMD EPYC).", "HSE06+SOC single point with band energies (20 atoms, 12 k-points, bands at 1 k-point): 51 s on 32 vCPUs (AMD EPYC).", "Together these used 36 vCPU-minutes."]}}